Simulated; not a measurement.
{"formula": "BaCu2O2", "space_group": "I4_1/amd", "property": "large polarons", "method": {"name": "r²SCAN, by Fröhlich's model and Feynman's solution of it, from the band masses, the Born charges and the vibrations at Γ", "program": "dft", "known_error": "In our tests on six simple semiconductors and halides, the electrons' coupling lay within 20% of the value that follows from measurements in five (listed by Devreese, arXiv:cond-mat/0004497) and was half of it in CuCl (whose measured phonon we took from memory), and holes, edges of d or f bands and compounds of Pb, Bi or Po weren't tested."}, "notes": ["Masses are in electron masses, at the polar phonons' energy from each band edge, and α is the Fröhlich coupling. The model leaves out short-range forces, which can trap a carrier whatever its α.", "The remaining notes are on the crystal's structure and ground state.", "r²SCAN puts Cu's and Ag's filled d levels too high, so such a compound's gap is typically 0.8 to 1.5 eV too narrow, and can close."], "values": {"electron_frohlich_coupling": 1.67, "electron_polaron_binding_meV": 44, "electron_polaron_mass_m_e": 0.52, "hole_frohlich_coupling": 3.46, "hole_polaron_binding_meV": 91, "hole_polaron_mass_m_e": null, "mean_longitudinal_polar_phonon_meV": 26}, "structure": {"origin_choice": 2, "cell": {"a": 5.729, "c": 10.034}, "sites": [["Ba", "4a", 0, 0.75, 0.125], ["Cu", "8d", 0, 0, 0.5], ["O", "8e", 0, 0.25, 0.1372]], "relaxed_in": "r²SCAN", "starting_structure": "a measured one from the Crystallography Open Database"}, "ground_state": {"method": "r²SCAN", "program": "dft", "energy_above_hull_meV_per_atom": 0, "magnetic_order": "none"}, "notes_on_the_results": {"notes": ["ε∞ is 5.54 and ε₀ is 14.7, and 1/ε∞ − 1/ε₀, as a mean over directions, is 0.111. The longitudinal polar modes that screen most lie between 14 and 79 meV. One mean stands for them only roughly.", "Electrons, at Γ: the conductivity mass is 0.37, and α uses ⟨√m⟩² = 0.39. Summed over the polar modes, α is 1.67, and with a mean phonon of 26 meV the length √(ħ/2mω) is 19.4 Å. The polaron is bound by 44.4 meV, and its mass is 0.52.", "Holes, at Γ: the conductivity mass is 1.2, and α uses ⟨√m⟩² = 1.5. Summed over the polar modes, α is 3.46, and with a mean phonon of 25 meV the length √(ħ/2mω) is 10.0 Å. The polaron is bound by 90.9 meV, and its mass is 3.4. With the band's anisotropy, the coupling adds to the polaron's mass, to first order, as α = 4.79 would in a round band. By direction and band, the masses run from about 0.39 to 3.7 or more, so one mass stands for them only roughly. The band is no ellipsoid, and by a rough estimate its warping could change the polaron's mass by over a fifth. So the polaron's mass counts as no value.", "Each band within 0.12 eV of an edge is calculated out to 0.4 Å⁻¹ from it, and interpolated smoothly between the calculated directions. The conductivity mass is from the carriers' mean squared speed in those bands, by Boltzmann's weights. Their kT is set to two fifths of the phonons' energy, so that a parabolic band's current would be carried at that energy.", "For the coupling and the range of masses, a band is taken as a parabola in each direction, which understates α and the polaron's mass where it flattens further out. Where it doesn't reach the phonons' energy, the parabola is fitted where it comes nearest to that, and is rough. In the coupling, a split-off band counts by its Boltzmann factor at 300 K, or is left out if it's over 0.04 eV away and flat in some direction. A polaron's mass is the conductivity mass times the factor that Feynman's whole solution gives for the ellipsoid that best fits its band."]}, "run_times": {"this_property": ["r²SCAN DFPT Γ-point phonons, permittivity and Born charges with their ground state (10 atoms, 5×5×5 k-mesh, 6×6×6 k-mesh for the field's response in a reduced basis): 4.8 min on 16 vCPUs (AMD EPYC).", "r²SCAN single point with band energies (10 atoms, 75 k-points, bands at 49 k-points): 11 s on 4 vCPUs (AMD EPYC).", "Together these used 78 vCPU-minutes."]}}